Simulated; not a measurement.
{"material": "amorphous Mg₀.₆Hf₀.₄O₁.₄ on InGaAs₂", "family": "amorphous insulators on silicon, germanium and other cubic channels", "design": {"channel": "InGaAs2", "host": "Mg", "guest": "Hf", "share": 0.4, "nitrogen": 0}, "what": "one periodic stack of amorphous Mg₀.₆Hf₀.₄O₁.₄ and InGaAs₂(001), with two interfaces", "formula": "Ga24Hf26In24Mg39As40O103", "method": "A stack is periodic, with two abrupt interfaces on InGaAs₂(001), and has no native oxide, interlayer, hydrogen or fixed charge. Both of the channel's faces end in Ga and In. The insulator has just enough extra anions to take the electrons of the faces' cut bonds. The channel is an unstrained, ordered cell of eight atoms, and not a random alloy. The insulator was melted and quenched between the faces by the learned potential PET-MAD, with every mass set to 25 u, under restraints that keep the channel whole, its back bonds free of anions, the anions apart and the film unpolarised. Then r²SCAN relaxed it for up to about eight steps at one k-point, with the channel's inner planes held, and lined up the two sides by the potentials at their atoms. The insulator's edges are medians over 6 cells of the glass alone, which PET-MAD quenched and r²SCAN relaxed. They are from PBE0 with 1/ε∞ of exact exchange, in one snapshot of PET-MAD's zero-point and 300 K vibrations. The channel's edges are HSE06's at r²SCAN's lattice, with the valence edge raised as spin–orbit coupling raises r²SCAN's. The code is our DFT code, but for the channel's lattice and spin–orbit shift and the glass's ε∞, which are VASP's.", "check_against_measurements": {"summary": "This method failed its check, against internal photoemission from one group on 12 channels and photoemission from seven groups on silicon. Between channels, a change in the insulator's conduction edge over the channel's valence edge was 0.68 eV off (root mean square), where 0.5 was allowed and predicting no change gives 0.70. A change of insulator was 0.69 eV off for electrons, against 0.64, and 0.87 for holes, against 0.92. Without silica, both were about twice as far off as predicting no change. Against internal photoemission, the conduction edges of insulators other than silica lay 0.5 eV too low on silicon, on average, and 0.5 eV too high on germanium. Barriers for holes were 0.7 eV too high on average, and Al₂O₃'s and HfO₂'s on silicon 0.9 to 2.3 eV too high. Nine of the alloy channels weren't compared, SiGe among them. The channel's gap, which the barrier for electrons subtracts, is unchecked, as are the density, the permittivity and the bonds.", "properties": {}}, "caveats": ["The potential feels no long-range field, and it sets where the ions near the interface end up, and so the interface's dipole. Melting eight pairs again in r²SCAN moved their mean barriers by up to 0.7 eV, and the standard errors leave that out.", "A stack has a gap if r²SCAN gives it over 0.3 eV at its one k-point. The others are averaged in, and the mean is unsound if they are the majority.", "By our own rule, a cell is partly crystallised if its cations' strongest Bragg peak is over half a perfect crystal's. Glassy ones have 0.15 to 0.4 of it, and some lie between.", "The hybrid's gaps of these glasses can miss those of real films by about 2 eV either way. Silica's is 9.9 eV against a measured 8.9 (Afanas'ev and Stesmans, 2000)."], "this_stack": {"electron_barrier_ev": 2.469, "hole_barrier_ev": 3.223, "r2scan_gap_at_one_k_point_ev": 0.982}, "mean_of_all_stacks": {"electron_barrier_ev": 2.849, "hole_barrier_ev": 2.843, "percent_with_a_gap": 100.0}, "partly_crystallised": false, "strongest_bragg_peak_of_the_cations": 0.206, "mean_atom_of_the_channel_faces": {"bonds_to_insulator_anions": 2.125, "bonds_to_insulator_cations": 0.562, "bonds_along_the_face": 0.0, "share_with_under_four_bonds": 0.062}, "largest_force_left_ev_angstrom": 0.423, "quench_ps": 13.8, "structure_from_learned_potential": {"lattice_angstrom": [[11.782, 0.0, 0.0], [0.0, 11.782, 0.0], [0.0, 0.0, 32.55]], "sites_fractional": [["Ga", 0.0079, 0.0195, 0.4398], ["In", 0.2502, 0.2344, 0.4535], ["Ga", 0.9784, 0.4848, 0.4583], ["In", 0.2304, 0.8063, 0.4625], ["Ga", 0.494, 0.9796, 0.4477], ["In", 0.7746, 0.2912, 0.4437], ["Ga", 0.4498, 0.4813, 0.4541], ["In", 0.7959, 0.7888, 0.4509], ["As", 0.1127, 0.3735, 0.4123], ["As", 0.3868, 0.1198, 0.4058], ["As", 0.1137, 0.8776, 0.4014], ["As", 0.3702, 0.6414, 0.4114], ["As", 0.6002, 0.3832, 0.4089], ["As", 0.877, 0.136, 0.4016], ["As", 0.6223, 0.8637, 0.408], ["As", 0.8856, 0.6229, 0.4083], ["Ga", 0.0058, 0.2585, 0.3613], ["In", 0.2536, 0.0022, 0.3595], ["Ga", 0.9981, 0.7427, 0.3606], ["In", 0.2484, 0.5031, 0.3653], ["Ga", 0.5001, 0.2483, 0.3617], ["In", 0.7439, 0.9974, 0.3607], ["Ga", 0.4951, 0.7387, 0.3626], ["In", 0.7469, 0.5027, 0.3622], ["As", 0.1151, 0.125, 0.3167], ["As", 0.385, 0.375, 0.3167], ["As", 0.1151, 0.625, 0.3167], ["As", 0.385, 0.875, 0.3167], ["As", 0.6151, 0.125, 0.3167], ["As", 0.885, 0.375, 0.3167], ["As", 0.6151, 0.625, 0.3167], ["As", 0.885, 0.875, 0.3167], ["Ga", 0.0, 0.0, 0.2715], ["In", 0.25, 0.25, 0.2715], ["Ga", 0.0, 0.5, 0.2715], ["In", 0.25, 0.75, 0.2715], ["Ga", 0.5, 0.0, 0.2715], ["In", 0.75, 0.25, 0.2715], ["Ga", 0.5, 0.5, 0.2715], ["In", 0.75, 0.75, 0.2715], ["As", 0.1151, 0.375, 0.2262], ["As", 0.385, 0.125, 0.2262], ["As", 0.1151, 0.875, 0.2262], ["As", 0.385, 0.625, 0.2262], ["As", 0.6151, 0.375, 0.2262], ["As", 0.885, 0.125, 0.2262], ["As", 0.6151, 0.875, 0.2262], ["As", 0.885, 0.625, 0.2262], ["Ga", 0.0, 0.25, 0.181], ["In", 0.25, 0.0, 0.181], ["Ga", 0.0, 0.75, 0.181], ["In", 0.25, 0.5, 0.181], ["Ga", 0.5, 0.25, 0.181], ["In", 0.75, 0.0, 0.181], ["Ga", 0.5, 0.75, 0.181], ["In", 0.75, 0.5, 0.181], ["As", 0.1151, 0.125, 0.1357], ["As", 0.385, 0.375, 0.1357], ["As", 0.1151, 0.625, 0.1357], ["As", 0.385, 0.875, 0.1357], ["As", 0.6151, 0.125, 0.1357], ["As", 0.885, 0.375, 0.1357], ["As", 0.6151, 0.625, 0.1357], ["As", 0.885, 0.875, 0.1357], ["Ga", 0.0008, 0.0026, 0.0872], ["In", 0.2521, 0.2501, 0.0874], ["Ga", 0.0018, 0.4972, 0.0916], ["In", 0.253, 0.7546, 0.0866], ["Ga", 0.4978, 0.0022, 0.0899], ["In", 0.7514, 0.2501, 0.0877], ["Ga", 0.498, 0.4969, 0.0885], ["In", 0.7542, 0.748, 0.0911], ["As", 0.119, 0.3876, 0.0433], ["As", 0.3942, 0.1294, 0.0399], ["As", 0.1228, 0.8918, 0.0392], ["As", 0.3949, 0.6241, 0.0409], ["As", 0.6183, 0.377, 0.0401], ["As", 0.8863, 0.1322, 0.0372], ["As", 0.6262, 0.8834, 0.0474], ["As", 0.886, 0.6178, 0.047], ["Ga", 0.9903, 0.2856, 0.9961], ["In", 0.2573, 0.03, 0.9864], ["Ga", 0.0094, 0.7407, 0.0057], ["In", 0.2236, 0.5407, 0.9952], ["Ga", 0.527, 0.2422, 0.9894], ["In", 0.7252, 0.0229, 0.9951], ["Ga", 0.5486, 0.7343, 0.0031], ["In", 0.7505, 0.5082, 0.9947], ["O", 0.7752, 0.9464, 0.6493], ["O", 0.7088, 0.0437, 0.856], ["Mg", 0.1552, 0.9719, 0.8252], ["Hf", 0.9038, 0.7215, 0.6901], ["O", 0.8169, 0.9238, 0.5667], ["O", 0.6564, 0.1337, 0.6354], ["O", 0.7533, 0.3889, 0.8594], ["O", 0.344, 0.9678, 0.576], ["O", 0.6762, 0.6757, 0.973], ["O", 0.7066, 0.4488, 0.9342], ["Mg", 0.0594, 0.9404, 0.7077], ["O", 0.4431, 0.1524, 0.7379], ["Hf", 0.5876, 0.3867, 0.8989], ["Mg", 0.6356, 0.4287, 0.703], ["Mg", 0.0319, 0.6525, 0.7679], ["O", 0.2189, 0.1001, 0.7795], ["Hf", 0.9609, 0.8717, 0.5303], ["Hf", 0.4464, 0.7125, 0.5103], ["O", 0.3541, 0.3762, 0.4761], ["O", 0.5199, 0.5649, 0.4976], ["O", 0.9674, 0.7447, 0.5716], ["O", 0.106, 0.1102, 0.4671], ["Mg", 0.1395, 0.6353, 0.5298], ["Mg", 0.2801, 0.7821, 0.75], ["O", 0.2595, 0.4604, 0.9421], ["O", 0.2901, 0.1691, 0.5147], ["O", 0.2228, 0.8975, 0.7056], ["O", 0.8982, 0.3885, 0.9673], ["Mg", 0.8871, 0.6118, 0.5423], ["O", 0.1484, 0.6651, 0.8853], ["Mg", 0.3495, 0.1448, 0.6016], ["Hf", 0.5426, 0.6754, 0.8387], ["O", 0.2999, 0.6448, 0.7157], ["O", 0.8205, 0.7547, 0.5124], ["O", 0.538, 0.3089, 0.672], ["O", 0.0657, 0.507, 0.7297], ["Mg", 0.3842, 0.4834, 0.8139], ["Hf", 0.2047, 0.5083, 0.6943], ["O", 0.7523, 0.4168, 0.7469], ["O", 0.2353, 0.3053, 0.8785], ["O", 0.5974, 0.2283, 0.8774], ["O", 0.1283, 0.3841, 0.6482], ["O", 0.2507, 0.7848, 0.6108], ["Mg", 0.1702, 0.7791, 0.6634], ["Mg", 0.1876, 0.8965, 0.5708], ["O", 0.1414, 0.6171, 0.6529], ["O", 0.562, 0.842, 0.813], ["Mg", 0.1832, 0.4964, 0.8928], ["O", 0.2279, 0.5137, 0.832], ["Mg", 0.0325, 0.5242, 0.618], ["O", 0.4662, 0.7693, 0.6601], ["O", 0.621, 0.5743, 0.6665], ["O", 0.5691, 0.9616, 0.6977], ["O", 0.8978, 0.2336, 0.8872], ["O", 0.708, 0.6148, 0.5643], ["O", 0.5758, 0.7325, 0.7268], ["Mg", 0.0699, 0.4475, 0.8221], ["O", 0.8974, 0.1359, 0.6309], ["O", 0.7777, 0.7277, 0.6327], ["Mg", 0.7135, 0.883, 0.8427], ["Hf", 0.8167, 0.0839, 0.6805], ["O", 0.9615, 0.578, 0.8153], ["Mg", 0.2705, 0.6096, 0.6099], ["Hf", 0.8949, 0.4462, 0.7123], ["Mg", 0.4204, 0.3264, 0.738], ["O", 0.162, 0.5258, 0.5749], ["O", 0.4643, 0.8018, 0.9641], ["Hf", 0.2573, 0.2256, 0.8238], ["O", 0.2532, 0.9295, 0.933], ["O", 0.3862, 0.3215, 0.7986], ["O", 0.7749, 0.3986, 0.6645], ["O", 0.1024, 0.6537, 0.9723], ["Hf", 0.6439, 0.8254, 0.6694], ["O", 0.5856, 0.8105, 0.5186], ["Hf", 0.3832, 0.8358, 0.916], ["Hf", 0.2042, 0.2349, 0.6705], ["O", 0.0111, 0.84, 0.6574], ["Mg", 0.7699, 0.0661, 0.5967], ["Mg", 0.7728, 0.2517, 0.7567], ["O", 0.3888, 0.8917, 0.4815], ["O", 0.0022, 0.7914, 0.7342], ["O", 0.4095, 0.7005, 0.8786], ["Mg", 0.8977, 0.3334, 0.5465], ["Mg", 0.6057, 0.4854, 0.5438], ["Mg", 0.6077, 0.0538, 0.9088], ["Mg", 0.5354, 0.8746, 0.7532], ["O", 0.0273, 0.9982, 0.7895], ["O", 0.8815, 0.5853, 0.8998], ["O", 0.8101, 0.8001, 0.8007], ["Hf", 0.6129, 0.1861, 0.5302], ["O", 0.1845, 0.1737, 0.6134], ["Mg", 0.178, 0.3539, 0.5862], ["O", 0.8715, 0.384, 0.4844], ["Mg", 0.5115, 0.2152, 0.8227], ["Mg", 0.7281, 0.698, 0.7583], ["O", 0.7679, 0.1993, 0.5543], ["O", 0.5276, 0.4857, 0.8511], ["Mg", 0.3066, 0.0605, 0.8948], ["Hf", 0.0723, 0.234, 0.8946], ["O", 0.9183, 0.9194, 0.471], ["Hf", 0.7689, 0.7769, 0.9316], ["Hf", 0.6991, 0.7873, 0.5607], ["Hf", 0.839, 0.6652, 0.8442], ["O", 0.0359, 0.4067, 0.8822], ["O", 0.6898, 0.6069, 0.8087], ["O", 0.3852, 0.1136, 0.8382], ["O", 0.697, 0.165, 0.7142], ["Hf", 0.7524, 0.5426, 0.6247], ["O", 0.8717, 0.1801, 0.7983], ["O", 0.2804, 0.3509, 0.707], ["O", 0.6154, 0.1345, 0.9636], ["O", 0.9343, 0.2774, 0.7261], ["O", 0.2837, 0.6721, 0.5002], ["O", 0.5631, 0.3372, 0.5178], ["O", 0.4052, 0.6498, 0.8016], ["O", 0.3802, 0.9197, 0.7641], ["Hf", 0.468, 0.6157, 0.6978], ["O", 0.1555, 0.1054, 0.8633], ["O", 0.3488, 0.3283, 0.5888], ["O", 0.3712, 0.5315, 0.6507], ["O", 0.1262, 0.8217, 0.5178], ["O", 0.0716, 0.2215, 0.953], ["O", 0.9209, 0.0268, 0.7229], ["O", 0.496, 0.4769, 0.733], ["O", 0.9102, 0.5629, 0.6596], ["O", 0.5948, 0.8599, 0.6045], ["Mg", 0.3173, 0.3113, 0.9347], ["O", 0.0081, 0.5778, 0.5007], ["Hf", 0.8693, 0.4173, 0.907], ["Hf", 0.4205, 0.8299, 0.606], ["O", 0.6211, 0.4257, 0.5999], ["Hf", 0.3042, 0.0433, 0.7312], ["O", 0.8826, 0.7956, 0.8806], ["O", 0.0472, 0.2627, 0.5552], ["Hf", 0.0207, 0.1591, 0.7665], ["O", 0.3573, 0.1285, 0.6658], ["Mg", 0.1248, 0.1379, 0.525], ["Mg", 0.6813, 0.438, 0.8054], ["O", 0.3079, 0.1522, 0.9435], ["O", 0.7727, 0.8075, 0.7118], ["O", 0.6756, 0.7343, 0.8769], ["O", 0.7123, 0.9315, 0.9381], ["O", 0.0995, 0.2843, 0.8012], ["O", 0.8635, 0.6088, 0.7352], ["O", 0.426, 0.694, 0.57], ["Mg", 0.0174, 0.6991, 0.9196], ["Mg", 0.4019, 0.038, 0.5246], ["O", 0.9161, 0.7785, 0.9613], ["O", 0.1357, 0.1213, 0.7078], ["O", 0.4853, 0.1478, 0.5642], ["O", 0.0552, 0.0054, 0.5593], ["Hf", 0.7648, 0.201, 0.8471], ["Hf", 0.5441, 0.1355, 0.6861], ["Mg", 0.3916, 0.3043, 0.5308], ["Mg", 0.459, 0.4041, 0.6273], ["Mg", 0.6783, 0.296, 0.6317], ["Hf", 0.2535, 0.6953, 0.8398], ["O", 0.4821, 0.3354, 0.9436], ["O", 0.4686, 0.9627, 0.8913], ["O", 0.2789, 0.8744, 0.8475], ["O", 0.6559, 0.2646, 0.7999], ["Mg", 0.8934, 0.8505, 0.6165], ["O", 0.8858, 0.4785, 0.5816], ["Mg", 0.4247, 0.945, 0.8294], ["O", 0.551, 0.0723, 0.4891], ["Mg", 0.0292, 0.1411, 0.5977], ["Mg", 0.9091, 0.8988, 0.7689], ["O", 0.1681, 0.7342, 0.7895]]}, "structure_after_r2scan": {"lattice_angstrom": [[11.782, 0.0, 0.0], [0.0, 11.782, 0.0], [0.0, 0.0, 32.55]], "sites_fractional": [["Ga", 0.0048, 0.0182, 0.4432], ["In", 0.2479, 0.2296, 0.457], ["Ga", 0.9772, 0.4893, 0.4572], ["In", 0.2266, 0.8005, 0.4666], ["Ga", 0.4888, 0.9734, 0.4495], ["In", 0.7765, 0.2887, 0.4448], ["Ga", 0.4498, 0.4722, 0.4577], ["In", 0.7875, 0.7916, 0.4547], ["As", 0.1131, 0.3718, 0.4137], ["As", 0.3848, 0.118, 0.4079], ["As", 0.1121, 0.8755, 0.4047], ["As", 0.3723, 0.6372, 0.4141], ["As", 0.5988, 0.3771, 0.4113], ["As", 0.878, 0.134, 0.4027], ["As", 0.619, 0.8624, 0.4085], ["As", 0.8831, 0.6283, 0.4104], ["Ga", 0.0058, 0.2578, 0.3618], ["In", 0.2515, 0.0003, 0.3609], ["Ga", 0.9983, 0.7439, 0.3614], ["In", 0.2481, 0.5018, 0.366], ["Ga", 0.4985, 0.2456, 0.3623], ["In", 0.7431, 0.9965, 0.3614], ["Ga", 0.493, 0.7369, 0.3631], ["In", 0.745, 0.5005, 0.3637], ["As", 0.1151, 0.125, 0.3167], ["As", 0.385, 0.375, 0.3167], ["As", 0.1151, 0.625, 0.3167], ["As", 0.385, 0.875, 0.3167], ["As", 0.6151, 0.125, 0.3167], ["As", 0.885, 0.375, 0.3167], ["As", 0.6151, 0.625, 0.3167], ["As", 0.885, 0.875, 0.3167], ["Ga", 0.0, 0.0, 0.2715], ["In", 0.25, 0.25, 0.2715], ["Ga", 0.0, 0.5, 0.2715], ["In", 0.25, 0.75, 0.2715], ["Ga", 0.5, 0.0, 0.2715], ["In", 0.75, 0.25, 0.2715], ["Ga", 0.5, 0.5, 0.2715], ["In", 0.75, 0.75, 0.2715], ["As", 0.1151, 0.375, 0.2262], ["As", 0.385, 0.125, 0.2262], ["As", 0.1151, 0.875, 0.2262], ["As", 0.385, 0.625, 0.2262], ["As", 0.6151, 0.375, 0.2262], ["As", 0.885, 0.125, 0.2262], ["As", 0.6151, 0.875, 0.2262], ["As", 0.885, 0.625, 0.2262], ["Ga", 0.0, 0.25, 0.181], ["In", 0.25, 0.0, 0.181], ["Ga", 0.0, 0.75, 0.181], ["In", 0.25, 0.5, 0.181], ["Ga", 0.5, 0.25, 0.181], ["In", 0.75, 0.0, 0.181], ["Ga", 0.5, 0.75, 0.181], ["In", 0.75, 0.5, 0.181], ["As", 0.1151, 0.125, 0.1357], ["As", 0.385, 0.375, 0.1357], ["As", 0.1151, 0.625, 0.1357], ["As", 0.385, 0.875, 0.1357], ["As", 0.6151, 0.125, 0.1357], ["As", 0.885, 0.375, 0.1357], ["As", 0.6151, 0.625, 0.1357], ["As", 0.885, 0.875, 0.1357], ["Ga", 0.9974, 0.0039, 0.0877], ["In", 0.2514, 0.2513, 0.0887], ["Ga", 0.0011, 0.4955, 0.0915], ["In", 0.2527, 0.754, 0.0872], ["Ga", 0.4995, 0.9995, 0.0913], ["In", 0.7487, 0.254, 0.0867], ["Ga", 0.5015, 0.496, 0.0895], ["In", 0.7539, 0.7474, 0.0909], ["As", 0.1204, 0.3849, 0.0446], ["As", 0.3907, 0.1242, 0.0442], ["As", 0.1183, 0.8889, 0.0417], ["As", 0.3926, 0.622, 0.0433], ["As", 0.6079, 0.3742, 0.0421], ["As", 0.8856, 0.1307, 0.0378], ["As", 0.622, 0.8804, 0.0482], ["As", 0.881, 0.6116, 0.0476], ["Ga", 0.9985, 0.2787, 0.9959], ["In", 0.2541, 0.0237, 0.9916], ["Ga", 0.0051, 0.7374, 0.0091], ["In", 0.2222, 0.5418, 0.9977], ["Ga", 0.483, 0.2053, 0.9801], ["In", 0.7212, 0.0214, 0.997], ["Ga", 0.5382, 0.7349, 0.0037], ["In", 0.7369, 0.5057, 0.997], ["O", 0.7754, 0.9406, 0.6532], ["O", 0.7061, 0.0345, 0.859], ["Mg", 0.1511, 0.9629, 0.8296], ["Hf", 0.9002, 0.7137, 0.6939], ["O", 0.808, 0.9071, 0.5699], ["O", 0.6537, 0.1286, 0.6446], ["O", 0.7495, 0.379, 0.8629], ["O", 0.3362, 0.9625, 0.5801], ["O", 0.6678, 0.6737, 0.9757], ["O", 0.7047, 0.4367, 0.9381], ["Mg", 0.0554, 0.9325, 0.7091], ["O", 0.4405, 0.1372, 0.7454], ["Hf", 0.5865, 0.3782, 0.9006], ["Mg", 0.6372, 0.4091, 0.7054], ["Mg", 0.0275, 0.6458, 0.7712], ["O", 0.2157, 0.0871, 0.784], ["Hf", 0.9562, 0.8708, 0.5338], ["Hf", 0.4485, 0.7069, 0.5081], ["O", 0.3499, 0.3718, 0.4807], ["O", 0.519, 0.5545, 0.5015], ["O", 0.9691, 0.7426, 0.5756], ["O", 0.103, 0.1073, 0.4714], ["Mg", 0.1411, 0.6255, 0.5344], ["Mg", 0.2724, 0.7717, 0.7516], ["O", 0.2475, 0.4558, 0.9455], ["O", 0.2883, 0.164, 0.519], ["O", 0.2192, 0.8865, 0.7074], ["O", 0.9049, 0.3793, 0.9691], ["Mg", 0.886, 0.6142, 0.5479], ["O", 0.1507, 0.6617, 0.8898], ["Mg", 0.3433, 0.1356, 0.6053], ["Hf", 0.5398, 0.6677, 0.8427], ["O", 0.3037, 0.6286, 0.7211], ["O", 0.8228, 0.7453, 0.5151], ["O", 0.5196, 0.2994, 0.6845], ["O", 0.0659, 0.4979, 0.7363], ["Mg", 0.3846, 0.4755, 0.8144], ["Hf", 0.2025, 0.4967, 0.6999], ["O", 0.7525, 0.4082, 0.7506], ["O", 0.2363, 0.291, 0.8819], ["O", 0.5934, 0.2181, 0.8807], ["O", 0.1287, 0.3788, 0.6534], ["O", 0.2562, 0.7704, 0.6125], ["Mg", 0.1661, 0.7728, 0.6638], ["Mg", 0.1836, 0.8872, 0.574], ["O", 0.1436, 0.6093, 0.6583], ["O", 0.5572, 0.8346, 0.8162], ["Mg", 0.1758, 0.4928, 0.8954], ["O", 0.2273, 0.5049, 0.8355], ["Mg", 0.0343, 0.5165, 0.6236], ["O", 0.477, 0.7557, 0.6596], ["O", 0.6212, 0.5522, 0.6707], ["O", 0.564, 0.951, 0.702], ["O", 0.8932, 0.2241, 0.8922], ["O", 0.7067, 0.6083, 0.5689], ["O", 0.5754, 0.7223, 0.7295], ["Mg", 0.0689, 0.4389, 0.8231], ["O", 0.8889, 0.1633, 0.6378], ["O", 0.7731, 0.7177, 0.6401], ["Mg", 0.7072, 0.8763, 0.8436], ["Hf", 0.8131, 0.0841, 0.6831], ["O", 0.9617, 0.5719, 0.8199], ["Mg", 0.2706, 0.5955, 0.6161], ["Hf", 0.894, 0.4365, 0.716], ["Mg", 0.4214, 0.3174, 0.7394], ["O", 0.1628, 0.5155, 0.5799], ["O", 0.4401, 0.7987, 0.9681], ["Hf", 0.2566, 0.2163, 0.8258], ["O", 0.2476, 0.941, 0.9362], ["O", 0.3843, 0.3126, 0.8015], ["O", 0.7803, 0.3833, 0.6676], ["O", 0.102, 0.6556, 0.9762], ["Hf", 0.6448, 0.8184, 0.6747], ["O", 0.595, 0.7995, 0.5115], ["Hf", 0.3676, 0.8325, 0.9173], ["Hf", 0.2002, 0.2246, 0.6752], ["O", 0.0072, 0.8316, 0.6601], ["Mg", 0.7088, 0.0181, 0.6025], ["Mg", 0.7751, 0.244, 0.7611], ["O", 0.3848, 0.8856, 0.4849], ["O", 0.0001, 0.7849, 0.7374], ["O", 0.4094, 0.6942, 0.8829], ["Mg", 0.9597, 0.39, 0.5388], ["Mg", 0.6097, 0.4744, 0.5473], ["Mg", 0.6043, 0.0428, 0.9099], ["Mg", 0.5275, 0.8627, 0.7562], ["O", 0.0202, 0.9886, 0.7947], ["O", 0.876, 0.5774, 0.9041], ["O", 0.809, 0.7923, 0.8047], ["Hf", 0.6046, 0.1731, 0.5328], ["O", 0.1755, 0.1684, 0.6177], ["Mg", 0.1829, 0.3445, 0.5924], ["O", 0.8759, 0.3843, 0.4832], ["Mg", 0.5094, 0.2047, 0.8235], ["Mg", 0.7264, 0.6879, 0.7622], ["O", 0.7371, 0.1594, 0.5675], ["O", 0.5245, 0.4791, 0.8543], ["Mg", 0.3138, 0.0669, 0.8992], ["Hf", 0.068, 0.2247, 0.8952], ["O", 0.9113, 0.9217, 0.4755], ["Hf", 0.7671, 0.7712, 0.9341], ["Hf", 0.6891, 0.7774, 0.5593], ["Hf", 0.8383, 0.6588, 0.8477], ["O", 0.0338, 0.3981, 0.8843], ["O", 0.6887, 0.5985, 0.8132], ["O", 0.3844, 0.1054, 0.8422], ["O", 0.696, 0.1503, 0.722], ["Hf", 0.7518, 0.5285, 0.6294], ["O", 0.8707, 0.1709, 0.8031], ["O", 0.2726, 0.3397, 0.7139], ["O", 0.605, 0.1201, 0.9645], ["O", 0.9345, 0.2706, 0.7318], ["O", 0.2831, 0.6675, 0.5054], ["O", 0.5596, 0.3285, 0.5232], ["O", 0.4035, 0.6433, 0.8057], ["O", 0.3724, 0.9068, 0.7679], ["Hf", 0.4708, 0.6, 0.7014], ["O", 0.1556, 0.0957, 0.8677], ["O", 0.3519, 0.3167, 0.5945], ["O", 0.3769, 0.5168, 0.6544], ["O", 0.1209, 0.8152, 0.5213], ["O", 0.0867, 0.2118, 0.9542], ["O", 0.9186, 0.0222, 0.7255], ["O", 0.5, 0.4706, 0.7403], ["O", 0.911, 0.5535, 0.6644], ["O", 0.5959, 0.8751, 0.6028], ["Mg", 0.3104, 0.3115, 0.9361], ["O", 0.0095, 0.5454, 0.5095], ["Hf", 0.8672, 0.4087, 0.9099], ["Hf", 0.4234, 0.8262, 0.6079], ["O", 0.6367, 0.4064, 0.6032], ["Hf", 0.3014, 0.0334, 0.7345], ["O", 0.8881, 0.785, 0.8853], ["O", 0.055, 0.2666, 0.5574], ["Hf", 0.0187, 0.1465, 0.7704], ["O", 0.3493, 0.1195, 0.6717], ["Mg", 0.124, 0.1337, 0.529], ["Mg", 0.6766, 0.4304, 0.8076], ["O", 0.3446, 0.1533, 0.9517], ["O", 0.7714, 0.8034, 0.7177], ["O", 0.6751, 0.7314, 0.8799], ["O", 0.7116, 0.9251, 0.9416], ["O", 0.0959, 0.2721, 0.807], ["O", 0.8628, 0.6015, 0.7394], ["O", 0.4511, 0.7041, 0.5686], ["Mg", 0.0139, 0.698, 0.9219], ["Mg", 0.3949, 0.0298, 0.5272], ["O", 0.9109, 0.7742, 0.9657], ["O", 0.1328, 0.111, 0.7128], ["O", 0.4817, 0.1337, 0.5682], ["O", 0.0485, 0.0026, 0.5635], ["Hf", 0.7622, 0.1921, 0.8505], ["Hf", 0.5446, 0.1302, 0.693], ["Mg", 0.3892, 0.2994, 0.5349], ["Mg", 0.4712, 0.3855, 0.6324], ["Mg", 0.7393, 0.2641, 0.6203], ["Hf", 0.2529, 0.6853, 0.8422], ["O", 0.4762, 0.3362, 0.9445], ["O", 0.4634, 0.954, 0.8953], ["O", 0.2757, 0.8638, 0.8527], ["O", 0.6549, 0.257, 0.8034], ["Mg", 0.8867, 0.839, 0.6194], ["O", 0.8942, 0.4796, 0.5857], ["Mg", 0.4185, 0.9364, 0.8319], ["O", 0.5435, 0.06, 0.4922], ["Mg", 0.0134, 0.1476, 0.5998], ["Mg", 0.903, 0.8919, 0.7705], ["O", 0.1646, 0.7262, 0.7932]]}, "definitions": "The barrier for holes is the channel's valence edge less the insulator's, and that for electrons is the insulator's conduction edge less the channel's. By our own rule, the glass's valence edge passes over one filled level for every 20 anions, which in oxides usually puts it 0.2 to 0.7 eV under the highest, and with nitrogen can put it further. Its conduction edge passes over up to as many empty levels that are spread over fewer than ten atoms.", "run_times": ["r²SCAN and HSE06 on the channel's crystal in our DFT code (8 atoms): 279 s on 16 vCPUs (AMD EPYC).", "melt, quench and vibrations of the glass with PET-MAD, 6 runs (113 atoms): 3,678 to 3,972 s each on 4 vCPUs (AMD EPYC).", "r²SCAN relaxation of the glass in our DFT code, 6 runs (113 atoms): 161 to 482 s each on 16 vCPUs (AMD EPYC, Intel Xeon).", "levels of the glass in our DFT code, once with HSE06 and twice with dielectric-dependent PBE0, 6 runs (113 atoms): 420 to 601 s each on 16 vCPUs (AMD EPYC).", "melt and quench of the insulator on the channel with PET-MAD, 10 runs (256 atoms): 572 to 1,459 s each on 16 vCPUs (AMD EPYC, Intel Xeon).", "r²SCAN relaxation of the stack in our DFT code, 10 runs (256 atoms): 349 to 1,620 s each on 16 vCPUs (AMD EPYC)."]}